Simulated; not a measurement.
{"material": "amorphous Ni₆₀Al₂₈Si₁₂", "family": "amorphous metals", "design": {"base": "Ni", "second": "Al", "second_percent": 28, "third": "Si", "third_percent": 12, "fourth": null, "fourth_percent": 0}, "nominal_atomic_percent": {"Al": 28.0, "Ni": 60.0, "Si": 12.0}, "method": "The learned potential PET-MAD-S 1.6 cooled 6 melts of about 100 atoms (starting temperature 1700 to 2100 K) at 19 to 68 K/ps, with its pressure corrected to DFT's, to 45% of their starting temperature, and then to 300 K in a few ps. r²SCAN then relaxed each glass's atoms and volume at 0 K. So fast a quench leaves more disorder than a real glass has, and the composition may really crystallise or unmix. VASP then calculated the cells in r²SCAN at one k-point, without spin. A cell counts as relaxed if no force is over 0.15 eV/Å. For the moduli, our DFT code relaxed the atoms of each cell further, to a tolerance of 0.01 eV/Å, in r²SCAN at one k-point, at VASP's volume and with spin treated as in VASP. In the cells that gave moduli, no atom moved by more than 0.10 Å. Our DFT code then relaxed the atoms again under each of six strains, at ±1%. A cell gives no moduli if an atom then moves by over 0.15 Å. The cells that stay elastic may be stiffer than the others. A standard error from two or three cells can be far too small. One k-point is coarse for a metal, so a finer mesh could move the moduli either way. The moduli are Voigt's averages, an upper bound. Neighbours are counted within the mean of their solid-angle shells, and their means are over the atoms. The mean bond length averages each kind of bond's median. The formation energy is from the elements' crystals and molecules, whose runs had their own cutoff and k-meshes, with no correction.", "check_against_measurements": {"summary": "Against measurements on amorphous metals, this method's mean error, and its root-mean-square error in a change, were: density 3% high and 9% (31 cases); Young's modulus 9% low and 17% (58 cases, and 2 with no value). Over amorphous materials of all sorts, they were 1% high and 2% for 50 bond lengths, and 1% high and 13% for 53 coordination numbers. No formation energy or thermal conductivity was compared. Magnetisations were compared almost only for alloys rich in Fe, Co and Ni. The spins start parallel, so a dilute alloy can keep a moment here and really be no ferromagnet, as Co₄₅Y₅₅ did, with 0.12 T. Moduli for which DFT relaxed the atoms under strain, as here, weren't compared with measurements. In those that were, a learned potential proposed how the atoms shift, which relaxes them less fully, and so gives stiffer values. So this record's method is probably further below measured moduli, on average, than that comparison shows.", "properties": {"density": {"bar": "missed, with an error in a change of 9%, against a bar of 5.5% and 80% for predicting no change", "least_change_taken_as_resolved": "10%"}, "Young's modulus": {"bar": "unchecked", "least_change_taken_as_resolved": "22%"}}}, "density_g_per_cm3": {"mean": 6.606, "standard_error": 0.014, "cells": 6}, "youngs_modulus_gpa": {"mean": 145.844, "standard_error": 5.689, "cells": 3}, "mean_coordination": {"mean": 12.087, "standard_error": 0.042, "cells": 6}, "mean_bond_length_angstrom": {"mean": 2.532, "standard_error": 0.002, "cells": 6}, "formation_energy_ev_per_atom": {"mean": -0.452, "standard_error": 0.004, "cells": 6}, "reuss_lower_bound_on_youngs_modulus_gpa": 131.429, "neighbours": {"Al": {"Al": {"number": 2.798, "median_distance_angstrom": 2.823}, "Ni": {"number": 8.702, "median_distance_angstrom": 2.489}, "Si": {"number": 0.976, "median_distance_angstrom": 2.744}}, "Ni": {"Al": {"number": 4.061, "median_distance_angstrom": 2.489}, "Ni": {"number": 6.422, "median_distance_angstrom": 2.59}, "Si": {"number": 1.661, "median_distance_angstrom": 2.346}}, "Si": {"Al": {"number": 2.278, "median_distance_angstrom": 2.744}, "Ni": {"number": 8.306, "median_distance_angstrom": 2.346}, "Si": {"number": 0.306, "median_distance_angstrom": 2.685}}}, "notes_on_the_results": {"remarks": ["1 of the 6 melts showed Bragg peaks at first, and ended amorphous only when cooled again, faster.", "Cell 2 gave no elastic constants. An atom moved by over 0.15 Å under a strain of 1%, which doesn't count as elastic.", "Cell 3 gave no elastic constants. An atom moved by over 0.15 Å under a strain of 1%, which doesn't count as elastic.", "Cell 5 gave no elastic constants. An atom moved by over 0.15 Å under a strain of 1%, which doesn't count as elastic.", "For Al–Si and Si–Si, over half of the pairs counted lie more than 0.4 Å beyond the sum of their covalent radii, so the figures may take in near contacts as well as bonds."]}, "run_times": ["tight r²SCAN relaxation in our DFT code, 6 runs (100 atoms): 15 to 44 s each on 16 vCPUs (AMD EPYC, Intel Xeon).", "r²SCAN relaxations in our DFT code at a strain of each sign, 26 runs (100 atoms): 34 to 152 s each on 16 vCPUs (AMD EPYC, Intel Xeon)."]}